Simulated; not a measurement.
{"formula": "MgRh2", "space_group": "P6_3/mmc", "property": "optical response and colour of a metal", "method": {"name": "r²SCAN", "program": "dft", "known_error": "In our tests on 21 metals, its reflectance near 633 nm missed the measured one by 4 percentage points in the median, but by 19 to 28 in copper, TiN and AuAl₂, and in an earlier test by 38 in VN."}, "notes": ["The spectrum is that of independent particles, without local fields or spin–orbit coupling. The free electrons' damping isn't calculated, but taken as 0.1 eV. The transitions between bands are smeared by 0.1 eV, and their lifetimes, which would smooth peaks and dips, are left out.", "A reflectance is a flat surface's at normal incidence, and the colour is that of its mirror reflection in daylight. They and ε are means over polarisations. The film is free-standing and has that mean ε, and the sunlight is AM1.5G. The sphere is far smaller than the wavelength, and a value for a range is a mean over photon energy. The dip is the lowest clear local minimum from 390 to 750 nm, and its place is only rough.", "The lowest plasmon is taken as the first energy at which ε₁ rises through zero with an ε₂ under 2, or under 5 if that zero is sharp. The strongest peak of energy loss can lie far higher. Over 8 eV ε₁ often grazes zero, so the plasmon can be many eV wide, and another zero could have counted. Its energy hasn't been tested against measurement."], "values": {"unscreened_plasma_energy_of_free_electrons_eV": 4.89, "least_unscreened_plasma_energy_over_polarisations_eV": 3.36, "polarisation_of_plasmon_and_onset": "across c", "lowest_plasmon_eV": 9.45, "interband_onset_eV": null, "reflectance_percent": {"450 nm": 63, "550 nm": 58, "633 nm": 62, "650 nm": 63}, "permittivity_at_633_nm": {"ε1": -6.1, "ε2": 22}, "dip_in_reflectance": {"wavelength_nm": 530, "reflectance_percent": 57}, "interband_ε2": {"0.5 eV": 53, "0.75 eV": 48, "1 eV": 57, "1.25 eV": 44, "1.5 eV": 32, "2 eV": 22, "3 eV": 18, "5 eV": 5.5}, "plasmonic_quality_−ε1/ε2_at_633_nm": 0.27, "colour_CIELAB": {"L*": 81, "a*": 3, "b*": -2, "C*": 4}, "sunlight_absorbed_by_an_opaque_piece_percent": 34, "daylight_through_a_10_nm_film_percent": 20, "width_of_hyperbolic_range_eV": 0.0, "absorption_of_a_small_sphere_in_water_um2_per_um3": {"400 to 700 nm": 12, "700 to 1350 nm": 3.5}, "mean_interband_ε2_from_800_to_2500_nm": 47}, "structure": {"cell": {"a": 5.099, "c": 8.363}, "sites": [["Mg", "4f", "1/3", "2/3", 0.0692], ["Rh", "2a", 0, 0, 0], ["Rh", "6h", 0.8286, 0.6572, 0.25]], "relaxed_in": "r²SCAN", "starting_structure": "a calculated one from the Alexandria database"}, "ground_state": {"method": "r²SCAN", "program": "dft", "energy_above_hull_meV_per_atom": 19, "magnetic_order": "none"}, "notes_on_the_results": {"notes": ["The free electrons' plasma energy is 4.89 eV (5.5 across c and 3.4 along c). The plasmon is given for light polarised across c, where the crystal conducts best. With the transitions between bands, the lowest plasmon lies at 9.45 eV, where that polarisation's ε₁ rises through zero and ε₂, with the free electrons' part, is 1.7.", "For light polarised across c, the ε₂ of the transitions between bands is already over 1 at 0.3 eV, the lowest energy that is looked at, so no onset is given. A clear window, in which it stays under 1 just above the plasmon, is looked for only where the plasmon lies under 5 eV.", "At 633 nm, by axis, ε is −11 + 22i across c and 2.8 + 24i along c. Depending on the polarisation, it reflects 66% across c and 55% along c, a contrast of 11 points.", "The absorption of a small sphere of it in water has no strong, clear peak between 0.5 and 5 eV, but rises to 94 μm² per μm³ by 5 eV. The sphere's plasmon needs ε₁ near −3.5 and a small ε₂.", "From 1.69 eV to 2.63 eV, ε₁ is negative for one polarisation and positive for another, and that is the widest of several such stretches. But to count as hyperbolic it has to be larger in size than ε₂ in both, and no such range is 0.05 eV wide. Within that stretch it comes nearest at 2.36 eV, where ε is −5.0 + 20i across c and 3.9 + 24i along c."]}, "run_times": {"this_property": ["r²SCAN single point with independent-particle optics (12 atoms, 486 k-points, 187 bands, k·p interpolation between the k-points): 2.1 min on 4 vCPUs (AMD EPYC)."]}}